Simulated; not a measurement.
{"series": "Knocking atoms off bare Al(110), along the normal", "what_changes": "the kicked atoms", "about": "These values are gathered from the members' own records, and the series may have further members that aren't given here. A pair of members is compared in the methods that have both. The methods disagree on it if two put it in opposite orders, each by more than any stated margin, and it's otherwise too close to tell if one is within that margin. Signs are counted likewise. A percentage is null where the mean size is within the margin. Agreement between methods doesn't show that they're right.", "quantities": [{"quantity": "the least kick that takes it off, in eV", "methods_and_checks": ["Molecular dynamics in r²SCAN in VASP, on few k-points, with each threshold found to within 3%. Where surfaces are compared, each has one site, chosen for its few bonds to the host, and beside a foreign atom if any is. It needn't be the easiest site. A group's atoms all get the same velocity, and the threshold for a recoil of just one of them could be quite different. A sample was searched again in other functionals. Three thresholds in r²SCAN were checked against electron-beam damage. A threshold's largest part is the energy to free an atom, which was checked by 24 elements' cohesive energies, without zero-point or spin–orbit terms. In r²SCAN those are a mean of 0.36 eV (6%) off, and the differences between elements 0.51 eV (25%), of which 94% have the right sign. The three thresholds meet the marks that were set beforehand, but those differences miss theirs, of 20%, so a comparison between elemental solids is rough."], "members": [{"member": "Al from atom 48, with 11 bonds to Al", "r²SCAN": 5.26}, {"member": "Al from atom 56, with 7 bonds to Al", "r²SCAN": 3.97}]}, {"quantity": "the frozen removal energy, in eV", "methods_and_checks": ["In VASP, on few k-points. The energy to take the kicked atoms far away with every atom frozen, theirs and the slab's, as single points on the r²SCAN structure. The slab and the free atoms are each neutral, and each the lowest that a few starting spins led to. The other methods start from r²SCAN's electronic states, and only rVV10 has long-range dispersion. Nothing relaxes, so it's more than a desorption energy. It can't be measured."], "members": [{"member": "Al from atom 48, with 11 bonds to Al", "r²SCAN": 4.32, "r²SCAN+rVV10": 4.49, "PBEsol": 4.56, "RPBE": 3.72}, {"member": "Al from atom 56, with 7 bonds to Al", "r²SCAN": 3.84, "r²SCAN+rVV10": 4.0, "PBEsol": 4.06, "RPBE": 3.32}], "agreement": {"margin": 0.1, "all methods": {"on_each_member's_sign": {"agree": 2, "disagree": 0}, "on_each_pair's_order": {"agree": 1, "disagree": 0}}, "r²SCAN+rVV10 against r²SCAN": {"on_each_member's_sign": {"agree": 2, "disagree": 0}, "on_each_pair's_order": {"agree": 1, "disagree": 0}, "mean_difference": 0.165, "mean_absolute_difference_as_percent_of_the_mean_size": 4.0, "mean_absolute_difference_in_changes_between_members_as_percent_of_their_mean_size": 2.1}, "PBEsol against r²SCAN": {"on_each_member's_sign": {"agree": 2, "disagree": 0}, "on_each_pair's_order": {"agree": 1, "disagree": 0}, "mean_difference": 0.23, "mean_absolute_difference_as_percent_of_the_mean_size": 5.6, "mean_absolute_difference_in_changes_between_members_as_percent_of_their_mean_size": 4.2}, "RPBE against r²SCAN": {"on_each_member's_sign": {"agree": 2, "disagree": 0}, "on_each_pair's_order": {"agree": 1, "disagree": 0}, "mean_difference": -0.56, "mean_absolute_difference_as_percent_of_the_mean_size": 13.7, "mean_absolute_difference_in_changes_between_members_as_percent_of_their_mean_size": 16.7}}}]}